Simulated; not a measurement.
{"formula": "RbPdPu2S4", "space_group": "Cmcm", "property": "band gap", "method": {"name": "HSE06, without phonons or spin–orbit coupling", "program": "dft"}, "notes": ["HSE06 exaggerates a metal's splitting of the spins, and can make a half-metal of one that really has no such gap, or no moments.", "The calculation keeps the crystal's symmetry, so it could miss a gap that needs orbitals or charges to order, or atoms to pair.", "Spin–orbit coupling, which is left out, can open a gap in a partly filled 4d or 5d shell.", "The remaining notes are on the crystal's structure and ground state.", "A partly filled 5f shell has several states in r²SCAN, and a calculation can end in one that is up to 0.1 eV per atom above the lowest, with another gap and another ranking of the magnetic orders. In our tests, r²SCAN's volumes for metals with moments on plutonium ran from 6% too small to 10% too large.", "The ground state's moments on plutonium are the spins alone, without the orbital moments that spin–orbit coupling brings. The real moments on plutonium, and their order, may be quite different, and in many such metals they vanish.", "DFT can miss strong correlation in the 5f bands of plutonium, so the real states at the Fermi level may be quite different.", "r²SCAN can give a metal moments that are too large, or that the real one lacks, and can choose the wrong order."], "caution": "Some of these results are doubtful; see the notes after them.", "values": {"band_gap_eV": 0.0, "gap_of_one_spin_eV": 2.22}, "structure": {"cell": {"a": 4.037, "b": 14.004, "c": 13.948}, "sites": [["Rb", "4c", 0, 0.1101, 0.25], ["Pd", "4c", 0, 0.8385, 0.25], ["Pu", "8f", 0, 0.3667, 0.0637], ["S", "4a", 0, 0, 0], ["S", "4c", 0, 0.4303, 0.25], ["S", "8f", 0, 0.2617, 0.6045]], "relaxed_in": "r²SCAN", "starting_structure": "a calculated one from the Alexandria database"}, "ground_state": {"method": "r²SCAN", "program": "dft", "energy_above_hull_meV_per_atom": 26, "band_gap_eV": 0.0, "band_gap_with_spin_orbit_eV": 0.0, "magnetic_order": "ferrimagnetic", "kind_of_order_is_decided_in_this_method": false}, "notes_on_the_results": {"notes": ["It is a half-metal in HSE06: the minority spin has a gap of 2.22 eV, with the Fermi level about 0.1 eV above the gap's lower edge.", "In r²SCAN it isn't a half-metal.", "The remaining notes are on the crystal's structure and ground state.", "The magnetic order is undecided, since the lowest states are too close to rank with confidence.", "Spin–orbit coupling takes the ground state's density of states at the Fermi level from 0.57 to 0.78 per eV per atom. So large a change may come from a sharp peak, and is then unreliable."], "on_the_method": {"known_error": "In our tests HSE06 and r²SCAN disagreed on which magnets are half-metals, as on Co₂MnSi and Co₂FeSi, and we have no test of one spin's gap against measurement."}}, "run_times": {"this_property": ["HSE06 single point with band energies, 3 runs (16 atoms, 40 k-points, bands at 8 k-points, spin-polarised): 7.0 to 27 min each on 32 vCPUs (Intel Xeon), summing to 46 min.", "PBEsol+U single point, 3 runs (16 atoms, 10 k-points, spin-polarised): 37 to 55 s each on 4 vCPUs (Intel Xeon), summing to 2.3 min.", "PBEsol+U search for the lowest filling of the orbitals (16 atoms, 10 k-points, spin-polarised, light settings): 2.6 min on 4 vCPUs (Intel Xeon).", "HSE06 single point with band energies, with its SCF unconverged, 2 runs (16 atoms, 40 k-points, bands at 8 k-points, spin-polarised): 2.3 to 4.8 min each on 32 vCPUs (Intel Xeon).", "Together these used 29 vCPU-hours."]}}